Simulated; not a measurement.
{"formula": "Sn2O(CN2)", "space_group": "Pccn", "property": "lattice thermal conductivity", "of": {"temperature_K": 300}, "method": {"name": "the phonons' Boltzmann equation with three-phonon, four-phonon and isotope scattering, and wave-like tunnelling between branches, on forces from r²SCAN", "program": "The DFT code, phono3py 4.13 and FourPhonon 1.3, with our own scripts for the force constants", "known_error": "In our tests near 300 K, some in PBEsol, crystals that were too anharmonic for this method or had imaginary modes came out at 0.3 to 4 times the measured value."}, "notes": ["The crystal is taken as perfectly ordered, and any mixing of its elements on one kind of site, as in a solid solution, would usually lower the conductivity, and greatly if their masses differ widely.", "Wavevectors q are in the reciprocal axes of the conventional cell.", "The values leave out spin–orbit coupling.", "The remaining notes are on the crystal's structure and ground state.", "The gap in r²SCAN is typically 20 to 30% too narrow, by our tests."], "caution": "Some of these results are doubtful; see the notes after them.", "values": {"conductivity_W_per_m_K": null}, "structure": {"cell": {"a": 5.46, "b": 13.506, "c": 5.561}, "sites": [["Sn", "8e", 0.0476, 0.1505, 0.4651], ["C", "4a", 0, 0, 0], ["O", "4c", 0.25, 0.25, 0.2504], ["N", "8e", 0.1231, 0.0665, 0.0874]], "relaxed_in": "r²SCAN", "starting_structure": "a calculated one from the Materials Cloud three-dimensional crystals database, as copied in the data set Massive Atomic Diversity"}, "ground_state": {"method": "r²SCAN", "program": "dft", "energy_above_hull_meV_per_atom": 78, "magnetic_order": "none"}, "notes_on_the_results": {"notes": ["The conductivity isn't settled, since the calculation gives its phonons a mean width of 9.0% of their frequencies, which is too wide for the method, whose limit is 8%. That width may be the method's error, since the crystal has stiff bonds, with phonons up to 2153 cm⁻¹, and where such bonds swing, as in a molecular ion, this method can overstate four-phonon scattering. Without four-phonon scattering, whose calculated rates are unsure once they are so high, the mean width would be 5.0%. The fitted force constants give no imaginary phonon.", "The solution itself came to 1.31 W/(m K), as a mean over directions. That and the figures below may be far off, and count as no values. In our tests, crystals that were too anharmonic mostly came out at 0.4 to 0.9 times their measured conductivities, but CuI at 4 times. The force constants were fitted to the forces in 58 randomly displaced supercells, with Born charges found by perturbation theory with r²SCAN.", "By direction, the solution came to 0.88 W/(m K) along a, 1.34 along b and 1.72 along c.", "The heat capacity is 1.82 MJ/(m³ K). In displacements as large as classical thermal motion's, the cubic forces are 15% of the harmonic ones. The strongest bonds set that figure, which says little of a loosely held atom. Over all the modes, most of which carry little heat, the phonons' widths are on average 9.0% of their frequencies, and would be 5.0% without four-phonon scattering. Four-phonon collisions make 27% of the scattering of those that carry the heat.", "Half of the heat is carried by phonons below 29 cm⁻¹, and nine tenths below 235, in a spectrum that reaches 2153 and whose widest gap runs from 1345 to 2019. Half is carried by free paths of over 19 nm, in modes that hold 0.76% of the heat capacity. Half is carried by phonons that are faster than 1.8 km/s, and half by those that live longer than 9.8 ps. These medians follow whichever modes still carry the heat, so more scattering can raise them.", "By frequency, in steps of 50 cm⁻¹ from zero, the shares of the heat are 73, 11, 3, 1, 2, 1, 2, 1 and 3%, with 3% above 450. By branch, counted from the lowest at each wavevector, the first 6 carry 33, 20, 14, 4, 3 and 1%, and the other 66 together 23%.", "These are the 8 modes with the largest shares of the heat on this mesh of 243 wavevectors, each with its number of equivalent wavevectors, its frequency, speed and lifetime, and their joint share: branch 3 at q = (1/9, 0, 0), ×2, 16 cm⁻¹, 2.3 km/s, 55 ps, 4.3%; branch 1 at q = (1/9, 0, 1/9), ×4, 18 cm⁻¹, 1.9 km/s, 39 ps, 3.5%; branch 1 at q = (1/9, 1/3, 1/9), ×8, 21 cm⁻¹, 1.8 km/s, 21 ps, 3.5%; branch 1 at q = (0, 1/3, 1/9), ×4, 21 cm⁻¹, 2.1 km/s, 24 ps, 3.0%; branch 3 at q = (1/9, 0, 1/9), ×4, 29 cm⁻¹, 3.5 km/s, 9.4 ps, 3.0%; branch 1 at q = (1/9, 0, 0), ×2, 9 cm⁻¹, 1.3 km/s, 110 ps, 2.7%; branch 1 at q = (1/9, 1/3, 0), ×4, 17 cm⁻¹, 1.7 km/s, 30 ps, 2.5%; branch 3 at q = (0, 0, 1/9), ×2, 27 cm⁻¹, 4.0 km/s, 11 ps, 2.5%. The modes nearest Γ also stand for the longer waves that the mesh misses, so their shares, and those of the lowest frequencies, depend on the mesh. The four-phonon rates are sampled at random, so the lifetime and share of a mode that is scattered mostly that way can be far off.", "It would be 30% higher without four-phonon scattering, 1% higher with one isotope of each element, and the same by relaxation times. Tunnelling between modes gives 27% of it, or 0.36 W/(m K), which is left out of the shares of the heat above. Our own correction for the longest sound waves, which phono3py's mesh samples poorly, gives 11% of the conductivity. In grains of 100 nm, whose walls scatter every phonon, it is 1.10 W/(m K), or 84% as much. Of the heat in those grains, tunnelling aside, half is carried below 35 cm⁻¹ and nine tenths below 316, and the lowest three branches carry 59%. With the bulk crystal's tunnelling, the conductivity within such a grain is 0.65 W/(m K) along a, 1.16 along b and 1.49 along c. Tunnelling isn't calculated again for the mean values without four-phonon scattering, with one isotope of each element and in grains, but is held at 0.36 W/(m K).", "By the fitted force constants, the lowest optical mode at Γ is 40 cm⁻¹, with 76% of its kinetic energy on Sn and 17% on N; and the lowest mode of the waves that double the cell, at q = (0, 1/2, 0), is 26 cm⁻¹, moving the atoms mostly along c, with 86% of its kinetic energy on Sn. Under 40 cm⁻¹ the fit can be off by tens of cm⁻¹, and can hide a weak instability.", "At 300 K its phonons are strongly damped. Heat then also shifts their frequencies, which is left out, and can change the value by a third or more. The widths and the four-phonon share may be too high, and the conductivity too low, since the crystal has stiff bonds, with phonons up to 2153 cm⁻¹, and where such bonds swing, as in a molecular ion, this method can overstate four-phonon scattering.", "A separate calculation of its harmonic spectrum, by frozen waves, found no imaginary mode at its own wavevectors."]}, "run_times": {"this_property": ["Drawing of randomly displaced supercells: 2 s on 4 vCPUs (AMD EPYC).", "r²SCAN single point, 62 runs: from 13 s (96 atoms, 3 k-points) to 87 s (120 atoms, 16 k-points) on 16 vCPUs (AMD EPYC), summing to 34 min.", "r²SCAN DFPT permittivity and Born charges with their ground state (24 atoms, 40 k-points, further k-points of its own for the field's response): 41 s on 16 vCPUs (AMD EPYC).", "phono3py and FourPhonon, phonon Boltzmann transport with three-phonon scattering and randomly sampled four-phonon processes, after a fit of force constants to given forces (24 atoms, 243 three-phonon q-points): 6.5 min on 16 vCPUs (AMD EPYC).", "Together these used 11 vCPU-hours."]}}